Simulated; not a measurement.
{"formula": "Zn2Ni3O8", "space_group": "C2/m", "property": "Seebeck coefficient against doping and temperature", "of": {"carriers": "holes"}, "method": {"name": "Boltzmann equation at a constant relaxation time, on HSE06's bands with spin–orbit coupling", "program": "The DFT code and BoltzTraP2 26.3.1", "known_error": "In our only tests with gaps over 1 eV in r²SCAN, on three oxides and TiCoSb, whose gaps reach 2.2 eV, it fell short of all 14 measured coefficients, typically by a third. Our tests had bands that were fitted to HSE06's levels at fewer k-points."}, "notes": ["Each mass is that of one parabolic band with as many holes and the same conductivity or Seebeck coefficient.", "The values without an axis are for grains of all orientations side by side. In so low a symmetry the axes are the conductivity's principal ones, which are found anew at each doping and temperature.", "While one sign of carrier conducts, the coefficient depends on how the relaxation time changes with energy, and not on its length. The second set of values has scattering in proportion to the density of states, which in doped crystals missed measurements by more, nearly always falling short, and sometimes had the wrong sign.", "Doping only moves the Fermi level in the static crystal's bands, which is crude at 10²¹ per cm³. Phonon drag and polarons are left out, and whether the crystal can be so doped or so heated isn't calculated.", "The remaining notes are on the crystal's structure and ground state.", "In a compound of low-spin Fe, Co or Ni without moments, the gap in r²SCAN+U can be too wide as well as too narrow."], "caution": "Some of these results are doubtful; see the notes after them.", "values": {"net_doping_per_cm3": [1e+18, 1e+19, 1e+20, 1e+21], "seebeck_coefficient_microvolt_per_K": {"300 K": [737, 538, 341, 152], "600 K": [805, 607, 409, 213], "900 K": [840, 641, 443, 245]}, "seebeck_coefficient_with_scattering_by_density_of_states_microvolt_per_K": {"300 K": [706, 507, 310, 122], "600 K": [772, 574, 375, 179], "900 K": [812, 614, 415, 218]}, "seebeck_coefficient_by_axis_microvolt_per_K": {"best conducting": {"300 K": [732, 534, 336, 142], "600 K": [793, 594, 396, 199], "900 K": [824, 626, 427, 229]}, "second": {"300 K": [740, 542, 345, 162], "600 K": [816, 617, 419, 224], "900 K": [850, 651, 453, 255]}, "third": {"300 K": [781, 583, 387, 209], "600 K": [865, 667, 468, 269], "900 K": [897, 699, 500, 301]}}, "conductivity_over_relaxation_time_1e18_per_ohm_m_s": {"300 K": [0.0073, 0.073, 0.73, 6.9], "600 K": [0.006, 0.06, 0.6, 5.7], "900 K": [0.0048, 0.048, 0.48, 4.5]}, "conductivity_over_relaxation_time_by_axis_1e18_per_ohm_m_s": {"best conducting": {"300 K": [0.014, 0.14, 1.4, 13], "600 K": [0.011, 0.11, 1.1, 10], "900 K": [0.0082, 0.081, 0.81, 7.6]}, "second": {"300 K": [0.0066, 0.066, 0.65, 6.2], "600 K": [0.0057, 0.057, 0.57, 5.5], "900 K": [0.0048, 0.048, 0.47, 4.6]}, "third": {"300 K": [0.0011, 0.011, 0.11, 1.1], "600 K": [0.0014, 0.014, 0.14, 1.4], "900 K": [0.0014, 0.014, 0.14, 1.4]}}, "fermi_level_below_the_valence_band_top_eV": {"300 K": [-0.16, -0.1, -0.04, 0.03], "600 K": [-0.38, -0.26, -0.14, -0.01], "900 K": [-0.61, -0.44, -0.26, -0.07]}, "conductivity_mass_in_electron_masses": {"300 K": [3.8, 3.8, 3.9, 4.1], "600 K": [4.7, 4.7, 4.7, 5.0], "900 K": [5.9, 5.9, 5.9, 6.2]}, "seebeck_mass_in_electron_masses": {"300 K": [6.6, 6.6, 6.5, 6.2], "600 K": [5.6, 5.6, 5.6, 5.4], "900 K": [4.9, 4.9, 4.9, 4.7]}, "highest_power_factor_over_relaxation_time_1e10_W_per_m_K2_s": {"300 K": 16, "600 K": 26, "900 K": 27}, "doping_at_that_power_factor_per_cm3": {"300 K": 9e+20, "600 K": 1e+21, "900 K": 1e+21}, "seebeck_coefficient_at_that_power_factor_microvolt_per_K": {"300 K": 164, "600 K": 213, "900 K": 245}, "gap_of_these_bands_eV": 2.32}, "structure": {"cell": {"a": 9.675, "b": 5.577, "c": 4.802, "beta": 103.52}, "sites": [["Zn", "4i", 0.2908, 0, 0.8847], ["Ni", "2a", 0, 0, 0], ["Ni", "4h", 0, 0.2516, 0.5], ["O", "4i", 0.1011, 0, 0.3791], ["O", "4i", 0.392, 0, 0.5816], ["O", "8j", 0.1132, 0.2262, 0.8712]], "relaxed_in": "r²SCAN+U (U = 2.4 eV on Ni)", "starting_structure": "a calculated one from the Alexandria database"}, "ground_state": {"method": "r²SCAN+U", "program": "dft", "energy_above_hull_meV_per_atom": 81, "magnetic_order": "none"}, "notes_on_the_results": {"notes": ["HSE06's levels were calculated at every k-point. A rough fit to them, from r²SCAN's bands, served only to choose the first of those k-points.", "The bands have a gap of 2.32 eV, against a gap of 1.00 eV in r²SCAN with spin–orbit coupling.", "Within 0.3 eV of their top, the valence bands have maxima at Γ (one valley) and at Γ (one valley, 0.17 eV lower).", "The sums count the calculated bands' states within 1.2 eV of the band edges, with BoltzTraP2's limit on the Fermi function's argument (fd._FD_XMAX) set to 60. For the second set, our script finds the mean squared velocity at each energy in bins of 0.005 meV, on up to eight randomly shifted k-meshes.", "BoltzTraP2 interpolated the bands from 353 k-points that symmetry leaves distinct, and misses further points near the edges by about 1 meV. As a check, the sums were repeated with those further points in the interpolation, with other random shifts. That changes the given tables of Seebeck coefficients and conductivities by 1% or less, with a coefficient's size taken as at least 86 μV/K and at most 500.", "The highest power factor is sought among the dopings of 10¹⁷ to 10²¹ per cm³ that give the coefficient the carriers' own sign, and leave the Fermi level within 0.5 eV of the gap. At 600 and 900 K it is still rising at one of those limits."]}, "run_times": {"this_property": ["r²SCAN single point, 2 runs (13 atoms): 6 s (64 k-points) and 15 s (320 k-points) on 4 vCPUs (AMD EPYC).", "r²SCAN single point with band energies (13 atoms, 64 k-points, bands at 151 k-points): 8 s on 16 vCPUs (AMD EPYC).", "r²SCAN single point with band energies, 2 runs (13 atoms, 64 k-points): 7 s (bands at 23 k-points) and 8 s (bands at 15 k-points) on 4 vCPUs (AMD EPYC).", "r²SCAN+SOC single point with band energies, 6 runs (13 atoms, 64 k-points): from 6 s (bands at 12 k-points) to 21 s (bands at 99 k-points) on 16 vCPUs (AMD EPYC), summing to 85 s.", "Gaussian-process model of a hybrid's correction to the bands, 5 runs: 2 to 3 s each on 4 vCPUs (AMD EPYC), summing to 13 s.", "HSE06+SOC single point with band energies, 8 runs (13 atoms, 30 k-points, light settings): from 44 s (bands at 12 k-points) to 12 min (bands at 130 k-points) on 16 vCPUs, summing to 31 min.", "BoltzTraP2, band interpolation and Boltzmann transport, 2 runs (13 atoms, 12 bands): 24 s (353 irreducible k-points) and 28 s (389 irreducible k-points) on 4 vCPUs (AMD EPYC).", "BoltzTraP2, band interpolation and search for valleys (13 atoms, 12 bands, 353 irreducible k-points): 3 s on 4 vCPUs (AMD EPYC).", "Together these used 8.7 vCPU-hours."]}}